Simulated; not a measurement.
{"formula": "DyRh3B2", "space_group": "P6/mmm", "property": "plasma frequency and Fermi velocity", "method": {"name": "r²SCAN", "program": "Our DFT code and BoltzTraP2 26.3.1", "known_error": "In our tests on 28 metals, its plasma frequencies missed the measured ones by 13% in the median and were mostly too high, most of all in the magnets Fe and FeSn, at 1.7 and 2.6 times the measured."}, "notes": ["BoltzTraP2 interpolated the bands from 209 irreducible k-points. The sums over the Fermi surface are at 300 K, without spin–orbit coupling. The plasma frequency is Drude's, unscreened. All electrons are taken to have one mean free path λ, which isn't calculated. Correlations that make electrons heavier are left out.", "The remaining notes are on the crystal's structure and ground state.", "Dy is calculated as trivalent, with its 4f electrons held in the core, so their moment and levels are left out. Its PAW file is pslibrary's, regenerated with an added f projector that was set by agreement with VASP."], "values": {"plasma_frequency_eV": 4.79, "rms_fermi_velocity_1e5_m_per_s": 5.65, "resistivity_times_mean_free_path_1e-16_ohm_m2": 12.9, "lowest_plasma_frequency_eV": 2.96, "highest_plasma_frequency_eV": 7.17, "resistivity_times_mean_free_path_along_best_axis_1e-16_ohm_m2": 6.16, "resistivity_times_mean_free_path_along_worst_axis_1e-16_ohm_m2": 28.3}, "structure": {"cell": {"a": 5.385, "c": 3.112}, "sites": [["Dy", "1a", 0, 0, 0], ["Rh", "3g", 0.5, 0, 0.5], ["B", "2c", "1/3", "2/3", 0]], "relaxed_in": "r²SCAN", "starting_structure": "a calculated one from the Materials Project"}, "ground_state": {"method": "r²SCAN", "program": "our DFT code", "energy_above_hull_meV_per_atom": 0, "magnetic_order_without_4f_moments": "none"}, "notes_on_the_results": {"notes": ["The plasma frequency is 2.96 eV in the ab plane and 7.17 along c, with a root mean square of 4.79. On their own k-mesh, these sums have 0.36 states per eV and atom at the Fermi level.", "The resistivity times λ is 28.3 × 10⁻¹⁶ Ω m² in the ab plane and 6.16 along c, with a harmonic mean of 12.9."]}, "run_times": {"this_property": ["Our DFT code, r²SCAN single point with band energies, 3 runs (6 atoms, 832 k-points): from 11 s (bands at 96 k-points) to 16 s (bands at 320 k-points) on 4 vCPUs (AMD EPYC), summing to 39 s.", "BoltzTraP2, band interpolation and Boltzmann transport, 2 runs (6 atoms, 5 bands): 6 s (96 irreducible k-points) and 7 s (209 irreducible k-points) on 4 vCPUs (AMD EPYC).", "Together these used 3.5 vCPU-minutes."]}}